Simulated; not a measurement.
{"formula": "C16H6O10V2", "space_group": "I4_122", "property": "dielectric response", "method": {"name": "r²SCAN+U+rVV10 (U = 1 eV on V) finite displacements for the vibrations and the Born charges, by forces and Berry phases, and HSE06 perturbation theory for the electronic permittivity, at 0 K, in its magnetic order", "program": "dft", "known_error": "In our tests of this method on magnetic insulators in which HSE06 gave a value, most of them with a U, the electronic permittivity was typically 5% from the measured one (12 crystals, whose mean errors reached 10%), and the static one typically 7% (15, many measured at room temperature, whose mean errors reached 21%), but no tested crystal was molecular or hydrogen-bonded."}, "notes": ["Perturbation theory here doesn't take r²SCAN with spin, so the electronic permittivity is HSE06's, on the same structure.", "Harmonic stretches of bonds to H lie several per cent above the real ones.", "The indices and the reflectance, at normal incidence, hold well below the gap and above the vibrations, and the polarisability is by Clausius and Mossotti's relation. A single permittivity is a mean over directions, and the single index and the reflectance follow from the mean electronic permittivity. The principal indices are listed lowest first, and the birefringence is their spread.", "Tensors have x along a and y in the plane of a and b, and a Born tensor is that of the atom at its site's listed position, with a row for each direction of the field. An element's sites are numbered in the structure's order.", "The listed frequencies are harmonic, at Γ and transverse, with each degenerate set given once, and a negative one is imaginary. Stability away from Γ wasn't calculated.", "The remaining notes are on the crystal's structure and ground state.", "Without a U, the gap in r²SCAN+rVV10 of a compound with moments on an open d shell can be several times too narrow.", "r²SCAN+rVV10 can choose the wrong magnetic order, or give one to a crystal that really has none."], "caution": "Some of these results are doubtful; see the notes after them.", "structure": {"cell": {"a": 15.008, "c": 11.866}, "sites": [["V", "8e", 0.1983, 0.8017, 0], ["H", "8c", 0, 0, 0.1098], ["H", "16g", 0.0707, 0.6245, 0.8288], ["C", "8c", 0, 0, 0.201], ["C", "8c", 0, 0, 0.4381], ["C", "16g", 0.0402, 0.5689, 0.8721], ["C", "16g", 0.0422, 0.5677, 0.9893], ["C", "16g", 0.0924, 0.6391, 0.0481], ["O", "8f", 0.7594, 0.25, 0.125], ["O", "16g", 0.1044, 0.711, -0.0062], ["O", "16g", 0.12, 0.6232, 0.146]], "relaxed_in": "r²SCAN+rVV10", "starting_structure": "a measured one from the Crystallography Open Database"}, "values": {"static_permittivity": null, "electronic_permittivity": 2.47, "ionic_permittivity": null, "refractive_index": 1.57, "principal_refractive_indices": [1.442, 1.442, 1.804], "birefringence": 0.362, "reflectance_below_the_gap": 0.049, "electronic_polarisability_Å3_per_formula_unit": 52.5, "static_permittivity_tensor": null, "electronic_permittivity_tensor": [[2.08, 0, 0], [0, 2.08, 0], [0, 0, 3.25]], "born_charges_e": [{"site": "V", "mean": 8.02, "tensor": [[3.83, 0.6, -0.48], [0.6, 3.83, -0.48], [-0.93, -0.93, 16.41]]}, {"site": "H1", "mean": 0.15, "tensor": [[0.21, -0.06, 0], [-0.09, 0.17, 0], [0, 0, 0.09]]}, {"site": "H2", "mean": 0.12, "tensor": [[0.11, 0.01, 0.08], [-0.02, 0.11, 0.11], [0.04, 0.11, 0.13]]}, {"site": "C1", "mean": 0.01, "tensor": [[-0.03, -0.22, 0], [-0.01, 0.24, 0], [0, 0, -0.17]]}, {"site": "C2", "mean": 0.03, "tensor": [[-0.17, 0.25, 0], [0.2, -0.33, 0], [0, 0, 0.58]]}, {"site": "C3", "mean": -0.07, "tensor": [[-0.06, -0.07, 0.19], [0.04, -0.06, 0.22], [0.05, -0.14, -0.08]]}, {"site": "C4", "mean": -0.36, "tensor": [[-0.24, -0.33, -0.15], [-0.26, -0.47, -0.16], [-0.16, -0.05, -0.35]]}, {"site": "C5", "mean": 1.72, "tensor": [[1.13, 1.35, 0.93], [0.97, 2.63, 0.25], [0.25, 0.17, 1.4]]}, {"site": "O1", "mean": -5.2, "tensor": [[-0.72, 0, 0], [0, -1.32, -1.31], [0, -5.83, -13.57]]}, {"site": "O2", "mean": -1.57, "tensor": [[-1.28, -1.42, -0.09], [-1.09, -2.51, 0.19], [0.46, -0.21, -0.91]]}, {"site": "O3", "mean": -1.36, "tensor": [[-1.1, -0.58, -1.03], [-0.57, -1.11, -0.52], [-0.35, 0.3, -1.87]]}], "infrared_active_frequencies_cm-1": [-819, 57, 67, 76, 119, 143, 147, 156, 177, 192, 198, 206, 216, 227, 237, 254, 266, 285, 297, 316, 320, 364, 370, 392, 421, 465, 483, 496, 505, 522, 546, 584, 601, 617, 660, 667, 684, 703, 710, 715, 736, 774, 777, 796, 821, 926, 935, 943, 949, 958, 966, 968, 1012, 1119, 1133, 1142, 1216, 1279, 1288, 1365, 1379, 1394, 1399, 1401, 1432, 1471, 1478, 1510, 1537, 1572, 1621, 1630, 1638, 3186, 3186, 3194, 3206], "permittivity_that_each_adds": null, "other_optical_frequencies_cm-1": [104, 105, 129, 134, 139, 147, 162, 172, 221, 224, 258, 258, 263, 276, 286, 288, 344, 356, 372, 384, 458, 471, 474, 494, 494, 518, 531, 549, 606, 609, 618, 672, 724, 772, 781, 799, 801, 802, 830, 957, 957, 958, 978, 979, 1013, 1022, 1022, 1119, 1186, 1186, 1215, 1328, 1332, 1405, 1453, 1457, 1473, 1491, 1493, 1536, 1552, 1603, 1633, 1639, 1640, 3186, 3194, 3194, 3206, 3209, 3209], "highest_polar_longitudinal_frequency_cm-1": 3206}, "ground_state": {"method": "r²SCAN+rVV10", "program": "dft", "energy_above_hull_meV_per_atom": 181, "magnetic_order": "ferromagnetic", "kind_of_order_is_decided_in_this_method": false}, "notes_on_the_results": {"notes": ["For one entry of the Born tensor of the site O1, r²SCAN+U+rVV10, on its own structure, gives −13.57 e and HSE06 gives −9.88 e. So large a difference is rare in our runs, and either calculation's Born charges may be far off, as may any figure that rests on them.", "In r²SCAN+rVV10 the gap is under 0.3 eV, so the crystal was relaxed again in r²SCAN+U+rVV10, with a U of 1 eV on V. These results are for that crystal, and the structure that is given is the one from which it began. The new cell is 0.2% larger, and its gap on the k-mesh is 0.72 eV.", "The static permittivity is too unsure to count as a result. A vibration at Γ is imaginary, at 819i cm⁻¹, so in r²SCAN+U+rVV10 the crystal would distort, unless zero-point motion or heat holds it. The ions' response holds only at a minimum. Moving the atoms along the vibration at 819i cm⁻¹ would lower the space group to I4_1. From the electrons and the real vibrations alone, the static permittivity would be 2.70 in the plane of a and b and 4.00 along c, with a mean of 3.13. That leaves out a polar vibration that came out imaginary or at zero, so a real crystal's value may be far higher for a field along that vibration's dipole.", "The lowest optical vibration's kinetic energy is 74% O and 25% V, and the highest one's 92% H.", "By site, the lowest vibration's kinetic energy is 72% O1 and 25% V.", "Where the gap without exact exchange is narrow or closed, as it is here, HSE06's electronic permittivity can be far off.", "For comparison, the crystal was relaxed again and calculated wholly in PBEsol, with a U of 2.4 eV on V, without dispersion forces. Against the new cell's, its volume there is 0.8% larger. Its gap on the k-mesh is then 0.66 eV. That gives a mean electronic permittivity of 3.16 and no firm static one, with the lowest vibration at 944i cm⁻¹. That relaxation, and any run in PBEsol with phonons or Berry phases, count in this record's times, but not in its values.", "The remaining notes are on the crystal's structure and ground state.", "The magnetic order is undecided, since the lowest states are too close to rank with confidence."]}, "run_times": {"this_property": ["r²SCAN+U+rVV10 single point, 3 runs (68 atoms, spin-polarised): from 29 s (2×2×2 k-mesh) to 48 s (32 k-points) on 16 vCPUs (Intel Xeon), summing to 1.8 min.", "r²SCAN+U+rVV10 search for the lowest filling of the orbitals (68 atoms, 3 k-points, spin-polarised, light settings): 3.5 min on 16 vCPUs (Intel Xeon).", "r²SCAN+U+rVV10 relaxation (68 atoms, 3×3×3 k-mesh, spin-polarised, 5 steps): 54 s on 16 vCPUs (Intel Xeon).", "r²SCAN+U+rVV10 single point with band energies, 2 runs (68 atoms, 32 k-points, spin-polarised): 93 s (bands at 6 k-points) and 2.1 min (bands at 25 k-points) on 16 vCPUs (Intel Xeon).", "r²SCAN+U+rVV10 finite-difference Γ-point phonons with their ground state (68 atoms, 32 k-points, spin-polarised): 2.1 h on 16 vCPUs (Intel Xeon).", "r²SCAN+U+rVV10 single point with Berry-phase polarisation, 52 runs (68 atoms, 4×4×4 k-mesh, spin-polarised): 2.4 to 19 min each on 16 vCPUs (Intel Xeon), summing to 5.2 h.", "HSE06 single point (68 atoms, 2×2×2 k-mesh, spin-polarised): 36 min on 16 vCPUs (Intel Xeon).", "HSE06 DFPT permittivity and Born charges with their ground state (68 atoms, 2×2×2 k-mesh, further k-points of its own for the field's response, spin-polarised): 16 min on 32 vCPUs (Intel Xeon).", "PBEsol+U single point, 3 runs (68 atoms, spin-polarised): from 14 s (2×2×2 k-mesh) to 40 s (32 k-points) on 16 vCPUs (Intel Xeon), summing to 77 s.", "PBEsol+U search for the lowest filling of the orbitals (68 atoms, 3 k-points, spin-polarised, light settings): 7.4 min on 4 vCPUs (Intel Xeon).", "PBEsol+U relaxation (68 atoms, 3×3×3 k-mesh, spin-polarised, 6 steps): 81 s on 16 vCPUs (Intel Xeon).", "PBEsol+U single point with band energies, 2 runs (68 atoms, 32 k-points, spin-polarised): 59 s (bands at 6 k-points) and 1.7 min (bands at 25 k-points) on 16 vCPUs (Intel Xeon).", "PBEsol+U DFPT Γ-point phonons, permittivity and Born charges with their ground state (68 atoms, 32 k-points, further k-points of its own for the field's response, spin-polarised): 64 min on 16 vCPUs (Intel Xeon).", "Together these used 156 vCPU-hours."]}}